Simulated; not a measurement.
{"material": "amorphous SiO₂/largely crystalline HfO₂ with an oxide layer of 75% V and 25% Y", "family": "dipole layers between amorphous silica and largely crystalline hafnia", "design": {"dopant": "V", "codopant": "Y", "share": 25}, "added_cations_1e14_per_cm2": {"V": 5.44, "Y": 1.81}, "method": "Learned potentials made this structure. NEP89 quenched the two films, and PET-MAD relaxed them, and then, with every mass set to 25 u, melted the middle of the stack at 5000 K, held it at 3200 K for 4.5 ps, cooled it to 1400 K in 9 ps and then to 100 K, and relaxed it. r²SCAN at 500 eV (PAW, Γ point, dipole correction) then relaxed it for up to 12 steps, towards 0.12 eV/Å. Atoms tagged 0 stayed where the potentials put them, and those tagged 2 moved as one body. The undoped stacks' and crystalline oxides' values were calculated beforehand in the DFT code, with the same PAW files. A threshold shift is the vacuum step of a blank, which is the same stack with a layer of HfO₂, less this stack's.", "check_against_measurements": "This method missed its check: for six elements, differences between mean shifts were 0.32 V off, where 0.25 was allowed and predicting no change gives 0.44. That supports a large change's direction, and not its size. The other quantities are unchecked. No measured shift was compared for V. Measured with Y alone, in other stacks: −0.14 V for 0.1 nm of its oxide, and −0.22 V for 0.7 nm (Zheng et al., IEEE Transactions on Electron Devices, 2022).", "limits": "There is no silicon channel, gate metal or fixed charge, and the layer was put at the interface by hand. The potentials have no explicit long-range electrostatics. PET-MAD's energies favour large dipoles more than r²SCAN's do, so it probably exaggerates differences between layers. The slab's free faces can set its gap. The melt's height is fixed by an assumed volume for each oxide, which the added thickness mostly repeats.", "note": "This is one small glass. Its step scatters from glass to glass by 0.6 to 1.2 V, depending on the layer, so only the mean of many is a prediction. A state's shares are as the DFT code divides it among the atoms, and another division would give other shares.", "zero_of_the_shifts": "The blank only adds HfO₂ to HfO₂, which should shift nothing, yet its vacuum step lies 0.26 ± 0.05 V from that of the stack with no layer, for an unknown cause. So the zero of these shifts is unsure by about that much, and those from the blank were mostly more negative than the measured ones.", "threshold_shift_of_all_cells_V": {"mean": -0.318, "standard_error": 0.074, "cells": 126, "mean_from_the_stack_with_no_layer": -0.05}, "r2SCAN": {"vacuum_step_hafnia_less_silica_eV": -1.227, "slab_gap_eV": 2.003, "highest_filled_state_shares": {"O": 0.95, "Si": 0.0, "Hf": 0.03, "V": 0.01, "Y": 0.0}, "lowest_empty_state_shares": {"O": 0.23, "Si": 0.0, "Hf": 0.04, "V": 0.73, "Y": 0.0}, "threshold_shift_V": -0.392, "largest_force_left_eV_per_angstrom": 0.081, "dopants": {"V": {"effective_coordination_number": 3.99, "oxygen_bond_angstrom": 1.746, "share_of_its_oxygens_on_Si": 0.12, "share_of_its_oxygens_on_Hf": 0.71}, "Y": {"effective_coordination_number": 5.68, "oxygen_bond_angstrom": 2.259, "share_of_its_oxygens_on_Si": 0.23, "share_of_its_oxygens_on_Hf": 0.77}}, "Si_O_Si_bridges": 45, "oxygens_on_one_Si": 6, "O_O_bonds": 0}, "structure_from_the_learned_potentials": {"cell_angstrom": [10.5, 10.5, 30.0], "elements": "O O O O O O Si Si O Si Si O Si Si O O O Si O O O O O Si O Si O O O O O O Si O O Si Si Si O Si O O O O Si O O O Si O O Si Si Si O Si O O O Si O Si O O O Si O O O Si O O O Hf O Hf O O Hf O O O O O Hf Hf O O O O O O Hf O Hf O O O O Hf O O O O O O Hf Hf Hf Hf O O Hf O O O Hf Hf O O O Hf O O O Hf Hf Hf O Hf O O O Hf Hf O O Hf O O O O O Hf O O V V O O Y V O V O O O O O O V O O V O O O Y O O", "tags": "01001011010111000000111110000110010111011001010100001110001000111111111121122112221212221211211211112221111212112222212221212222212112111211211111111111111111111111111111", "positions_angstrom": [[6.141, 8.973, 7.464], [0.002, 3.832, 12.452], [9.391, 1.949, 9.224], [10.166, 5.298, 6.418], [1.036, 7.747, 9.991], [6.963, 2.756, 8.577], [8.36, 3.203, 9.323], [0.68, 9.845, 12.94], [1.742, 6.793, 5.646], [4.603, 8.804, 10.62], [8.683, 5.002, 7.024], [8.804, 0.43, 11.257], [8.885, 3.703, 12.361], [3.48, 1.513, 14.704], [5.403, 3.307, 6.619], [3.148, 7.397, 7.823], [1.824, 9.548, 8.147], [3.17, 6.574, 6.418], [3.683, 3.306, 8.597], [4.172, 9.455, 9.214], [6.099, 9.17, 11.144], [8.444, 2.337, 13.129], [9.355, 6.594, 10.929], [3.49, 3.304, 10.243], [4.491, 7.157, 10.508], [0.199, 6.823, 6.169], [8.494, 9.266, 6.74], [4.538, 7.1, 5.69], [6.724, 8.22, 5.169], [3.511, 1.701, 10.636], [4.311, 2.935, 14.839], [7.877, 6.436, 6.803], [0.592, 8.653, 8.734], [2.139, 3.872, 10.969], [10.077, 9.801, 9.218], [9.036, 0.422, 9.674], [0.289, 7.243, 11.332], [6.697, 8.98, 12.646], [7.638, 0.006, 8.978], [7.967, 6.347, 11.737], [4.39, 0.221, 15.057], [3.407, 5.007, 6.67], [8.854, 4.558, 8.598], [1.232, 6.141, 12.046], [5.357, 8.448, 6.107], [8.205, 5.122, 12.784], [4.016, 9.436, 6.449], [3.153, 1.405, 13.134], [8.147, 7.855, 5.958], [7.968, 3.675, 6.339], [6.979, 1.038, 6.631], [7.304, 10.127, 7.452], [2.928, 0.637, 11.74], [5.291, 5.746, 10.112], [7.346, 10.381, 13.285], [4.506, 4.257, 7.586], [0.11, 7.644, 7.57], [5.345, 5.358, 8.499], [7.671, 7.7, 12.571], [3.329, 9.028, 7.898], [9.567, 7.525, 5.19], [6.842, 2.643, 6.967], [8.251, 3.5, 10.882], [1.351, 0.247, 11.711], [3.662, 9.636, 11.703], [8.66, 0.768, 12.826], [4.616, 4.403, 10.78], [1.752, 2.059, 18.53], [6.784, 5.995, 10.682], [1.46, 4.549, 12.295], [0.033, 8.505, 12.289], [9.969, 0.223, 13.579], [10.32, 3.596, 24.829], [4.921, 6.673, 17.077], [6.821, 0.14, 21.122], [10.318, 10.286, 23.304], [5.068, 9.168, 23.016], [0.028, 2.528, 20.59], [4.86, 6.609, 20.658], [5.067, 6.446, 22.817], [5.069, 3.916, 23.007], [6.816, 3.597, 24.826], [3.348, 5.256, 21.117], [8.568, 9.171, 23.011], [5.06, 1.532, 20.774], [6.818, 5.035, 23.297], [10.32, 6.402, 24.769], [10.316, 1.153, 24.781], [6.887, 2.702, 21.18], [1.567, 9.166, 23.012], [10.288, 5.273, 21.174], [3.438, 0.002, 21.174], [1.567, 7.694, 24.401], [8.05, 8.436, 19.989], [10.167, 4.066, 19.267], [8.569, 3.921, 23.015], [2.136, 1.532, 15.648], [3.114, 7.776, 20.732], [7.071, 6.631, 17.067], [6.292, 9.974, 15.61], [5.076, 1.195, 22.82], [8.568, 6.448, 22.814], [3.315, 8.842, 24.831], [3.526, 7.556, 18.179], [6.835, 9.599, 17.683], [5.202, 3.053, 19.487], [6.851, 4.1, 19.603], [1.568, 2.447, 24.406], [8.732, 6.714, 20.715], [5.067, 7.695, 24.404], [7.98, 8.819, 15.421], [1.448, 5.109, 19.158], [10.32, 5.033, 23.298], [3.318, 6.4, 24.773], [1.572, 6.443, 22.815], [10.316, 8.843, 24.828], [3.318, 10.28, 23.303], [10.059, 9.453, 19.235], [6.817, 6.403, 24.772], [6.818, 8.844, 24.83], [8.569, 1.201, 22.82], [1.611, 1.177, 20.68], [1.57, 3.914, 23.011], [0.246, 0.083, 17.425], [3.319, 3.594, 24.828], [3.319, 5.032, 23.298], [8.567, 7.698, 24.399], [5.07, 2.449, 24.402], [3.32, 1.152, 24.772], [8.572, 1.52, 20.746], [1.564, 1.194, 22.823], [6.786, 5.632, 21.094], [9.492, 8.173, 17.721], [6.818, 10.286, 23.305], [1.6, 6.419, 20.69], [0.037, 7.702, 20.302], [2.978, 10.223, 17.463], [8.568, 2.448, 24.406], [6.549, 1.536, 15.872], [10.183, 0.033, 21.15], [6.822, 1.154, 24.78], [3.469, 6.491, 15.347], [6.897, 3.898, 17.45], [3.556, 9.26, 19.301], [8.611, 5.455, 19.194], [9.22, 6.292, 15.797], [8.353, 4.746, 16.534], [6.785, 9.682, 19.362], [4.559, 2.486, 17.308], [1.561, 9.93, 19.554], [3.575, 8.611, 14.599], [5.72, 2.993, 16.324], [5.543, 8.357, 19.862], [1.734, 0.83, 17.249], [5.163, 0.199, 19.212], [8.44, 0.239, 19.182], [1.741, 9.432, 14.044], [2.524, 4.303, 16.505], [5.591, 8.75, 13.776], [3.146, 2.464, 20.719], [3.359, 4.708, 15.188], [5.113, 8.481, 16.248], [5.146, 5.564, 18.929], [8.435, 7.602, 16.525], [5.082, 4.847, 15.974], [8.463, 2.922, 19.281], [9.739, 4.023, 17.214], [3.267, 3.785, 18.922], [7.991, 4.005, 15.186], [2.376, 4.475, 13.658]]}, "structure_after_r2SCAN": {"cell_angstrom": [10.5, 10.5, 30.0], "elements": "O O O O O O Si Si O Si Si O Si Si O O O Si O O O O O Si O Si O O O O O O Si O O Si Si Si O Si O O O O Si O O O Si O O Si Si Si O Si O O O Si O Si O O O Si O O O Si O O O Hf O Hf O O Hf O O O O O Hf Hf O O O O O O Hf O Hf O O O O Hf O O O O O O Hf Hf Hf Hf O O Hf O O O Hf Hf O O O Hf O O O Hf Hf Hf O Hf O O O Hf Hf O O Hf O O O O O Hf O O V V O O Y V O V O O O O O O V O O V O O O Y O O", "tags": "01001011010111000000111110000110010111011001010100001110001000111111111121122112221212221211211211112221111212112222212221212222212112111211211111111111111111111111111111", "positions_angstrom": [[6.141, 8.973, 7.464], [-0.041, 3.761, 12.41], [9.391, 1.949, 9.224], [10.166, 5.298, 6.418], [1.016, 7.714, 9.975], [6.963, 2.756, 8.577], [8.356, 3.2, 9.322], [0.65, 9.767, 12.889], [1.742, 6.793, 5.646], [4.597, 8.77, 10.607], [8.683, 5.002, 7.024], [8.793, 0.396, 11.246], [8.841, 3.638, 12.358], [3.393, 1.339, 14.685], [5.403, 3.307, 6.619], [3.148, 7.397, 7.823], [1.824, 9.548, 8.147], [3.17, 6.574, 6.418], [3.683, 3.306, 8.597], [4.172, 9.455, 9.214], [6.095, 9.12, 11.122], [8.408, 2.265, 13.109], [9.331, 6.506, 10.903], [3.464, 3.269, 10.232], [4.468, 7.126, 10.494], [0.199, 6.823, 6.169], [8.494, 9.266, 6.74], [4.538, 7.1, 5.69], [6.724, 8.22, 5.169], [3.484, 1.668, 10.632], [4.228, 2.761, 14.816], [7.877, 6.436, 6.803], [0.592, 8.653, 8.734], [2.087, 3.822, 10.911], [10.077, 9.801, 9.218], [9.036, 0.42, 9.671], [0.257, 7.174, 11.299], [6.681, 8.905, 12.626], [7.638, 0.006, 8.978], [7.952, 6.279, 11.732], [4.302, 0.048, 15.025], [3.407, 5.007, 6.67], [8.854, 4.558, 8.598], [1.207, 6.075, 12.01], [5.357, 8.448, 6.107], [8.176, 5.06, 12.792], [4.016, 9.436, 6.449], [3.062, 1.311, 13.114], [8.147, 7.855, 5.958], [7.968, 3.675, 6.339], [6.979, 1.038, 6.631], [7.304, 10.127, 7.452], [2.887, 0.572, 11.704], [5.267, 5.714, 10.116], [7.337, 10.296, 13.263], [4.506, 4.257, 7.586], [0.11, 7.644, 7.57], [5.345, 5.358, 8.499], [7.668, 7.64, 12.551], [3.329, 9.028, 7.898], [9.567, 7.525, 5.19], [6.842, 2.643, 6.967], [8.199, 3.47, 10.877], [1.314, 0.157, 11.645], [3.644, 9.589, 11.674], [8.642, 0.7, 12.815], [4.579, 4.375, 10.777], [1.655, 1.857, 18.484], [6.753, 5.94, 10.697], [1.412, 4.477, 12.249], [-0.025, 8.435, 12.25], [9.96, 0.159, 13.552], [10.211, 3.392, 24.775], [4.837, 6.493, 17.026], [6.715, -0.087, 21.066], [10.209, 10.082, 23.249], [4.96, 8.964, 22.962], [-0.075, 2.311, 20.546], [4.755, 6.406, 20.606], [4.959, 6.242, 22.763], [4.96, 3.712, 22.953], [6.708, 3.393, 24.772], [3.244, 5.048, 21.055], [8.459, 8.967, 22.956], [4.955, 1.324, 20.722], [6.71, 4.831, 23.243], [10.212, 6.198, 24.714], [10.207, 0.949, 24.726], [6.779, 2.489, 21.135], [1.459, 8.962, 22.958], [10.178, 5.064, 21.12], [3.335, -0.206, 21.119], [1.459, 7.49, 24.346], [7.955, 8.222, 19.94], [10.064, 3.86, 19.225], [8.46, 3.717, 22.96], [2.047, 1.355, 15.623], [3.004, 7.564, 20.656], [7.003, 6.426, 17.022], [6.218, 9.813, 15.59], [4.967, 0.991, 22.765], [8.46, 6.245, 22.76], [3.207, 8.638, 24.776], [3.443, 7.371, 18.117], [6.732, 9.398, 17.646], [5.102, 2.843, 19.442], [6.743, 3.891, 19.558], [1.46, 2.243, 24.351], [8.624, 6.5, 20.657], [4.959, 7.491, 24.349], [7.888, 8.633, 15.375], [1.342, 4.894, 19.114], [10.212, 4.829, 23.243], [3.21, 6.196, 24.718], [1.464, 6.239, 22.76], [10.208, 8.64, 24.773], [3.21, 10.076, 23.248], [9.963, 9.241, 19.178], [6.709, 6.199, 24.717], [6.71, 8.64, 24.775], [8.461, 0.997, 22.765], [1.508, 0.968, 20.623], [1.462, 3.71, 22.956], [0.147, -0.13, 17.362], [3.211, 3.39, 24.773], [3.211, 4.828, 23.243], [8.459, 7.495, 24.345], [4.961, 2.245, 24.347], [3.212, 0.948, 24.718], [8.474, 1.314, 20.696], [1.456, 0.99, 22.768], [6.685, 5.429, 21.044], [9.384, 7.979, 17.672], [6.71, 10.082, 23.25], [1.493, 6.213, 20.638], [-0.067, 7.483, 20.227], [2.884, 10.023, 17.405], [8.46, 2.244, 24.352], [6.446, 1.37, 15.827], [10.081, -0.18, 21.095], [6.714, 0.95, 24.725], [3.423, 6.323, 15.306], [6.813, 3.703, 17.41], [3.461, 9.062, 19.238], [8.51, 5.258, 19.131], [9.168, 6.09, 15.766], [8.281, 4.562, 16.504], [6.697, 9.472, 19.33], [4.451, 2.314, 17.276], [1.461, 9.727, 19.495], [3.516, 8.433, 14.549], [5.616, 2.818, 16.295], [5.446, 8.142, 19.815], [1.631, 0.629, 17.208], [5.07, -0.007, 19.162], [8.341, 0.031, 19.134], [1.723, 9.333, 13.97], [2.442, 4.135, 16.442], [5.548, 8.651, 13.721], [3.041, 2.254, 20.673], [3.296, 4.536, 15.141], [5.054, 8.29, 16.186], [5.051, 5.368, 18.875], [8.351, 7.4, 16.464], [5.021, 4.668, 15.923], [8.362, 2.723, 19.249], [9.65, 3.8, 17.181], [3.167, 3.592, 18.893], [7.923, 3.835, 15.15], [2.337, 4.353, 13.593]]}, "run_times": ["melt and quench of 2 cells with the learned potential PET-MAD, 64 runs (170 atoms): 2,615 to 6,395 s each on 4 vCPUs (AMD EPYC, Intel Xeon).", "r²SCAN relaxation, 128 runs (170 atoms): 99 to 728 s each on 16 vCPUs (AMD EPYC, Intel Xeon).", "HSE06 single point, 4 runs (170 atoms): 606 to 1,028 s each on 16 vCPUs (AMD EPYC, Intel Xeon)."]}